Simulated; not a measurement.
{"formula": "YTi2Si2", "space_group": "I4/mmm", "property": "a calculation that gave no result", "of": {"calculation": "magnetocrystalline anisotropy", "settings": {"functional": "r2SCAN", "self-consistent": false}}, "method": {"name": "magnetocrystalline anisotropy, for the crystal as relaxed in r²SCAN", "program": "dft"}, "notes": ["The remaining notes are on the crystal's structure and ground state.", "r²SCAN can give a metal moments that are too large, or that the real one lacks, and can choose the wrong order."], "caution": "The crystal's structure or ground state is in some doubt; see the notes after the results.", "structure": {"cell": {"a": 4.017, "c": 11.485}, "sites": [["Y", "2a", 0, 0, 0], ["Ti", "4d", 0, 0.5, 0.25], ["Si", "4e", 0, 0, 0.3958]], "relaxed_in": "r²SCAN", "starting_structure": "a calculated one from the Open Quantum Materials Database"}, "ground_state": {"method": "r²SCAN", "program": "dft", "energy_above_hull_meV_per_atom": 52, "magnetic_order": "antiferromagnetic"}, "notes_on_the_results": {"notes": ["The anisotropy is not settled, since the spins' response to spin–orbit coupling could not be solved.", "The remaining notes are on the crystal's structure and ground state.", "In its magnetic order, a distortion strains the crystal by up to 0.3% and shifts atoms by up to 0.02 Å, which is averaged out in the structure that is given."]}, "run_times": {"this_calculation": ["r²SCAN single point with force-theorem magnetic anisotropy, stopped by an error (20 atoms, 144 k-points, spin-polarised): 83 s on 16 vCPUs (AMD EPYC)."]}}